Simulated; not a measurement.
{"formula": "C13H16AuCl3N2", "space_group": "P-1", "property": "Bader charges", "method": {"name": "r²SCAN+rVV10, with Bader's analysis of the density", "program": "our DFT code", "known_error": "In our tests on over 100 crystals, our DFT code's and VASP's mean charges of an element differed by 0.01 e in the median, and by about 0.3 e at most, in perchlorates, where our DFT code's match a calculation with all the electrons."}, "notes": ["Sites are numbered by element in the order of the structure's list, and are given only where an element's atoms differ by 0.05 e or more.", "A Bader charge is not an oxidation state: in a salt it's usually smaller, and in an alloy it also counts how the atoms share the space.", "Our own script averages the atoms' charges, and gives any maximum of the density on a bond between two like atoms of a non-metal or metalloid to those atoms.", "The values leave out spin–orbit coupling.", "The remaining notes are on the crystal's structure and ground state.", "In a crystal of molecules, the gap in r²SCAN+rVV10 was typically 35 to 45% narrower than by G₀W₀ in our tests.", "With spin–orbit coupling a gap in r²SCAN+rVV10 is usually too narrow, so it needn't be nearer the real one than the gap without."], "structure": {"cell": {"a": 7.955, "b": 9.333, "c": 10.546, "alpha": 105.17, "beta": 100.66, "gamma": 93.21}, "sites": [["N", "2i", 0.0369, 0.1405, 0.2545], ["N", "2i", 0.1677, 0.7679, 0.6533], ["H", "2i", 0.1246, 0.3342, 0.1995], ["H", "2i", 0.1352, 0.5467, 0.6787], ["H", "2i", 0.1267, 0.1044, 0.0203], ["H", "2i", 0.147, 0.6737, 0.3852], ["H", "2i", 0.2036, 0.5688, 0.9451], ["H", "2i", 0.215, 0.5283, 0.4558], ["H", "2i", 0.2193, 0.9735, 0.3853], ["H", "2i", 0.3024, 0.4137, 0.8561], ["H", "2i", 0.3354, 0.9393, 0.9331], ["H", "2i", 0.3474, 0.8604, 0.5735], ["H", "2i", 0.3618, 0.6269, 0.3938], ["H", "2i", 0.4338, 0.8097, 0.299], ["H", "2i", 0.4316, 0.5907, 0.6778], ["H", "2i", 0.4267, 0.3013, 0.3808], ["H", "2i", 0.49, 0.791, 0.0727], ["H", "2i", 0.5008, 0.781, 0.7682], ["Au", "2i", 0.1525, 0.0799, 0.6393], ["C", "2i", 0.0335, 0.2849, 0.2441], ["C", "2i", 0.0879, 0.8929, 0.6815], ["C", "2i", 0.0944, 0.6574, 0.697], ["C", "2i", 0.1582, 0.0449, 0.2063], ["C", "2i", 0.1927, 0.0385, 0.0804], ["C", "2i", 0.2303, 0.4538, 0.934], ["C", "2i", 0.2442, 0.963, 0.2857], ["C", "2i", 0.2545, 0.638, 0.4457], ["C", "2i", 0.3127, 0.7493, 0.5833], ["C", "2i", 0.3104, 0.9453, 0.0319], ["C", "2i", 0.3637, 0.8719, 0.2371], ["C", "2i", 0.3963, 0.862, 0.11], ["C", "2i", 0.4637, 0.7023, 0.6684], ["Cl", "2i", 0.0317, 0.3388, 0.8889], ["Cl", "2i", 0.2517, 0.294, 0.5919], ["Cl", "2i", 0.3542, 0.4446, 0.09]], "relaxed_in": "r²SCAN+rVV10", "starting_structure": "a measured one from the Crystallography Open Database"}, "values": {"mean_charges_e": {"N": -1.34, "H": 0.07, "Au": 0.22, "C": 0.18, "Cl": -0.36}, "charges_of_unlike_sites_e": {"H1": 0.14, "H2": 0.15, "H3": 0.08, "H4": 0.03, "H5": 0.13, "H6": 0.03, "H7": 0.08, "H8": 0.15, "H9": 0.06, "H10": 0.05, "H11": 0.03, "H12": 0.08, "H13": 0.02, "H14": 0.05, "H15": 0.06, "H16": 0.02, "C1": 0.37, "C2": 0.95, "C3": 0.38, "C4": 0.33, "C5": -0.03, "C6": 0.21, "C7": -0.02, "C8": -0.03, "C9": 0.36, "C10": -0.04, "C11": -0.03, "C12": -0.05, "C13": -0.03, "Cl1": -0.24, "Cl2": -0.59, "Cl3": -0.26}, "mean_basin_volumes_Å3": {"N": 10.7, "H": 6.2, "Au": 28.6, "C": 10.0, "Cl": 29.2}}, "ground_state": {"method": "r²SCAN+rVV10", "program": "our DFT code", "energy_above_hull_meV_per_atom": 220, "magnetic_order": "none"}, "run_times": {"this_property": ["Our DFT code, r²SCAN+rVV10 single point with Bader charges (70 atoms, 60 k-points): 94 s on 16 vCPUs (Intel Xeon)."]}}